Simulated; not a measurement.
{"formula": "Sc3Ru3GeAs2", "space_group": "P-62m", "property": "Mössbauer parameters", "of": {"nucleus": "99Ru"}, "method": {"name": "r²SCAN", "program": "dft", "known_error": "In our tests its isomer shifts missed 11 measured ones by 0.06 mm/s on average, of a range of 1.9."}, "notes": ["The parameters are for atoms at rest. Velocities are for the γ ray of 89.4 keV. The coupling is eQVzz, for the excited level's tabulated quadrupole moment Q of +231 mb (Stone, IAEA, INDC(NDS)-0833, 2021).", "The isomer shift is against Ru metal, from the density at the nucleus by a straight line that is fitted to the measured shifts of 11 sites. Four of those are complex ions, which we calculated in salts of our own choice. We haven't compared this nucleus's calculated couplings with measured ones."], "values": {"sites": {"Ru": {"isomer_shift_mm_per_s": -0.46, "quadrupole_coupling_mm_per_s": 0.21, "Vzz_1e21_V_per_m2": 2.71, "asymmetry": 0.23, "Vzz_axis": "along c"}}}, "structure": {"cell": {"a": 6.745, "c": 3.688}, "sites": [["Sc", "3f", 0.4081, 0, 0], ["Ru", "3g", 0.754, 0, 0.5], ["Ge", "1a", 0, 0, 0], ["As", "2d", "1/3", "2/3", 0.5]], "relaxed_in": "r²SCAN", "starting_structure": "a calculated one from the Open Quantum Materials Database"}, "ground_state": {"method": "r²SCAN", "program": "dft", "energy_above_hull_meV_per_atom": 0, "magnetic_order": "none"}, "notes_on_the_results": {"notes": ["By Löwdin's projections, Ru's d orbitals hold 7.52 electrons, and dxy + dx²−y² − (dxz + dyz)/2 − dz² is −0.16, with z along the axis of Vzz. These counts move charge from anions to cations, so they compare only between sites with like neighbours, and to about 0.03 electron. A positive imbalance makes Vzz more positive, but uneven p orbitals, which aren't counted, often outweigh it."]}, "run_times": {"this_property": ["r²SCAN single point with electric field gradients (9 atoms, 3,168 k-points): 20 s on 16 vCPUs (AMD EPYC).", "r²SCAN single point with electric field gradients (9 atoms, 1,700 k-points): 43 s on 4 vCPUs (AMD EPYC).", "r²SCAN single point (9 atoms, 896 k-points): 43 s on 4 vCPUs (AMD EPYC).", "Together these used 11 vCPU-minutes."]}}